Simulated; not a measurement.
{"material": "amorphous Hf₆₅Y₂₇Sc₈ oxide", "family": "amorphous high-κ oxides", "design": {"base": "Hf", "second": "Sc", "second_percent": 8, "third": "Y", "third_percent": 27, "fourth": null, "fourth_percent": 0, "nitrogen": 0}, "nominal_atomic_percent": {"Hf": 23.01, "O": 64.6, "Sc": 2.83, "Y": 9.56}, "method": "One cell of this glass, which learned potentials quenched from the melt and DFT then relaxed. One cell's values scatter about the glass's. Springs kept the hot anions from pairing. So fast a quench leaves more disorder than a real glass has, and the composition may really crystallise or unmix. VASP then calculated the cells in r²SCAN+rVV10 at one k-point, without spin. A cell counts as relaxed if no force is over 0.15 eV/Å. A learned potential proposes how the ions follow a strain or a field, and directions in which it slides are pinned. That can leave one cell's modulus a fifth too high. The moduli are Voigt's averages, an upper bound. Neighbours are counted within 1.32 times the cation's usual distance to its three nearest anions, and their means are over the cations. The mean bond length averages each kind of bond's median. The formation energy is from the elements' crystals and molecules, whose runs had their own cutoff and k-meshes, with no correction. The electrons' responses are plain r²SCAN's. The spectrum is of independent electrons on a finer mesh, with the empty bands raised by HSE06's shift. Tauc's line is fitted where α is 30,000 to 200,000 per cm, and no gap is given where it ends well below the cells' lowest transitions. The index is at 633 nm, from ε∞ in a finite field, with that spectrum's dispersion.", "check_against_measurements": {"summary": "Against measurements on dense films and bulk glasses of oxides and oxynitrides, this method's mean error, and its root-mean-square error in a change, were: density 1% low and 5% (45 cases); Young's modulus 18% low and 21% (29 cases); index 1% high and 3% (34 cases); dielectric constant κ 3% low and 37% (76 cases); Tauc gap 13% low and 23% (31 cases, and 1 with no value). Over amorphous materials of all sorts, they were 1% high and 2% for 50 bond lengths, and 1% high and 13% for 53 coordination numbers. No formation energy or thermal conductivity was compared.", "properties": {"density": {"bar": "met", "least_change_taken_as_resolved": "12%"}, "Young's modulus": {"bar": "missed, with an error in a change of 21% (23% among films), against a bar of 11% and 64% for predicting no change", "least_change_taken_as_resolved": "26%"}, "refractive index": {"bar": "missed, with an error in a change of 4.1% among films, against a bar of 3.5% and 19% for predicting no change", "least_change_taken_as_resolved": "7%"}, "dielectric constant κ": {"bar": "missed, with an error in a change of 37% (45% among films), against a bar of 15% and 90% for predicting no change", "least_change_taken_as_resolved": "57%"}, "Tauc gap": {"bar": "missed, with an error in a change of 23%, against a bar of 9% and 39% for predicting no change", "least_change_taken_as_resolved": "26%"}, "mean bond length": {"bar": "missed, with an error in a change of 2.7% among films, against a bar of 2% and 22% for predicting no change", "least_change_taken_as_resolved": "4%"}, "mean coordination number": {"bar": "missed, with an error in a change of 13% (15% among films), against a bar of 10% and 69% for predicting no change", "least_change_taken_as_resolved": "17%"}}}, "atoms_in_the_cell": {"Hf": 23, "O": 64, "Sc": 3, "Y": 9}, "density_g_per_cm3": 7.73, "youngs_modulus_gpa": 123.628, "mean_coordination": 6.2, "mean_bond_length_angstrom": 2.155, "formation_energy_ev_per_atom": -3.76, "static_dielectric_constant": 17.804, "refractive_index": 2.036, "tauc_gap_ev": 5.515, "bulk_modulus_gpa": 123.01, "shear_modulus_gpa": 46.39, "electronic_dielectric_constant": 4.025, "hse06_gap_between_levels_at_gamma_ev": 5.158, "failures": [], "structure_from_the_learned_potential": {"cubic_cell_side_angstrom": 10.937, "positions_angstrom": {"Hf": [[2.525, 8.489, 8.116], [5.266, 9.528, 8.721], [0.102, 8.715, 5.972], [9.487, 0.406, 0.485], [3.09, 1.697, 3.4], [9.769, 6.638, 4.111], [6.589, 1.61, 6.753], [4.195, 4.247, 1.191], [7.825, 1.834, 3.477], [0.484, 5.617, 0.849], [8.016, 9.609, 4.018], [8.334, 10.308, 8.576], [4.269, 1.734, 9.178], [10.084, 0.964, 6.134], [3.271, 3.734, 6.471], [7.287, 4.387, 5.261], [6.061, 0.728, 1.004], [6.031, 6.976, 3.036], [0.71, 2.649, 9.051], [2.649, 0.483, 6.459], [7.588, 6.608, 9.282], [2.628, 5.293, 9.26], [8.508, 8.395, 0.993]], "O": [[0.354, 6.592, 5.518], [3.371, 0.003, 4.603], [9.455, 6.644, 8.78], [8.187, 0.339, 5.092], [9.427, 1.444, 2.216], [1.976, 9.459, 6.411], [10.203, 1.865, 10.174], [0.133, 5.431, 3.019], [6.522, 10.662, 7.544], [0.538, 8.17, 3.804], [5.023, 0.112, 10.242], [1.315, 9.44, 9.453], [8.13, 3.958, 3.372], [2.594, 9.258, 1.812], [9.728, 2.397, 4.794], [9.398, 9.438, 10.229], [7.98, 0.81, 9.996], [6.406, 6.067, 4.793], [4.128, 5.576, 10.562], [5.326, 8.245, 1.649], [4.095, 7.375, 3.889], [9.843, 9.925, 7.283], [2.341, 1.659, 9.838], [1.29, 1.526, 2.784], [6.486, 2.466, 4.893], [1.546, 6.779, 10.251], [7.475, 4.502, 9.772], [3.806, 8.638, 9.849], [10.039, 3.569, 8.211], [6.218, 6.237, 7.925], [2.977, 5.33, 5.405], [0.102, 10.609, 4.969], [7.098, 8.653, 9.072], [4.363, 1.724, 6.934], [10.298, 7.303, 0.686], [4.483, 8.608, 7.178], [1.588, 4.211, 7.702], [9.049, 5.406, 5.532], [8.57, 1.243, 7.528], [5.737, 5.226, 1.966], [3.473, 10.762, 8.25], [6.284, 8.741, 4.228], [0.879, 1.338, 7.287], [7.041, 2.371, 1.539], [9.14, 8.34, 5.143], [5.208, 4.363, 6.35], [6.219, 2.252, 8.675], [0.417, 10.754, 0.751], [3.519, 3.514, 2.871], [8.146, 7.275, 2.818], [7.525, 3.542, 7.093], [6.651, 0.2, 3.015], [7.511, 6.765, 0.325], [9.377, 9.64, 2.44], [1.253, 4.192, 10.397], [9.935, 4.266, 1.046], [2.462, 2.324, 5.299], [4.231, 0.62, 1.999], [2.417, 5.748, 1.704], [4.732, 2.679, 0.107], [3.915, 3.75, 8.566], [3.123, 6.548, 7.834], [0.617, 7.657, 7.735], [7.431, 10.11, 0.851]], "Sc": [[10.863, 8.052, 9.664], [5.921, 4.284, 8.287], [8.449, 2.689, 9.039]], "Y": [[7.766, 4.507, 1.141], [2.428, 10.589, 10.84], [10.652, 3.111, 2.95], [3.498, 7.513, 0.719], [10.565, 5.474, 7.242], [2.05, 6.452, 3.863], [4.74, 6.672, 6.141], [4.484, 9.638, 3.234], [0.652, 10.117, 2.823]]}}, "structure_relaxed_by_dft": {"cubic_cell_side_angstrom": 10.922, "positions_angstrom": {"Hf": [[2.53, 8.467, 8.114], [5.264, 9.515, 8.707], [0.099, 8.717, 5.982], [9.472, 0.403, 0.5], [3.089, 1.696, 3.395], [9.765, 6.664, 4.097], [6.531, 1.629, 6.772], [4.175, 4.243, 1.208], [7.801, 1.82, 3.465], [0.483, 5.591, 0.838], [7.994, 9.577, 3.964], [8.316, 10.31, 8.567], [4.241, 1.729, 9.171], [10.053, 0.964, 6.127], [3.259, 3.727, 6.449], [7.294, 4.377, 5.263], [6.036, 0.729, 0.996], [6.027, 6.969, 3.03], [0.694, 2.629, 9.036], [2.608, 0.468, 6.438], [7.576, 6.602, 9.268], [2.622, 5.268, 9.241], [8.499, 8.387, 0.971]], "O": [[0.362, 6.601, 5.51], [3.346, 10.92, 4.582], [9.443, 6.643, 8.772], [8.249, 0.315, 5.025], [9.417, 1.44, 2.235], [1.992, 9.418, 6.396], [10.171, 1.845, 10.149], [0.135, 5.438, 2.995], [6.508, 10.654, 7.532], [0.497, 8.152, 3.785], [5.008, 0.106, 10.217], [1.325, 9.427, 9.45], [8.125, 3.944, 3.361], [2.577, 9.195, 1.826], [9.709, 2.424, 4.821], [9.391, 9.44, 10.218], [7.944, 0.809, 9.99], [6.4, 6.042, 4.772], [4.144, 5.549, 10.525], [5.345, 8.244, 1.63], [4.092, 7.348, 3.847], [9.826, 9.917, 7.268], [2.324, 1.647, 9.825], [1.293, 1.576, 2.745], [6.498, 2.454, 4.905], [1.549, 6.757, 10.239], [7.457, 4.509, 9.755], [3.805, 8.621, 9.844], [10.015, 3.574, 8.204], [6.217, 6.242, 7.896], [2.963, 5.327, 5.384], [0.189, 10.63, 4.992], [7.095, 8.65, 9.087], [4.341, 1.718, 6.914], [10.285, 7.289, 0.686], [4.483, 8.588, 7.172], [1.587, 4.188, 7.688], [9.039, 5.421, 5.521], [8.535, 1.242, 7.515], [5.723, 5.235, 1.943], [3.466, 10.738, 8.219], [6.261, 8.715, 4.238], [0.867, 1.331, 7.296], [7.032, 2.363, 1.534], [9.131, 8.36, 5.128], [5.202, 4.352, 6.35], [6.194, 2.265, 8.685], [0.427, 10.752, 0.756], [3.659, 3.49, 2.944], [8.134, 7.317, 2.825], [7.505, 3.541, 7.103], [6.596, 0.194, 3.018], [7.512, 6.746, 0.331], [9.384, 9.632, 2.41], [1.248, 4.174, 10.377], [9.912, 4.258, 1.033], [2.438, 2.314, 5.286], [4.184, 0.594, 1.963], [2.443, 5.667, 1.692], [4.708, 2.665, 0.117], [3.902, 3.733, 8.543], [3.126, 6.523, 7.818], [0.617, 7.651, 7.732], [7.429, 10.114, 0.873]], "Sc": [[10.855, 8.05, 9.662], [5.892, 4.301, 8.294], [8.416, 2.694, 9.024]], "Y": [[7.746, 4.497, 1.137], [2.443, 10.569, 10.857], [10.621, 3.125, 2.965], [3.519, 7.481, 0.713], [10.549, 5.472, 7.231], [2.045, 6.454, 3.848], [4.735, 6.663, 6.122], [4.479, 9.621, 3.232], [0.66, 10.112, 2.829]]}}, "run_times": ["melt and quench on the learned potential PET-MAD-S 1.6 (with VASP's single points, to correct its pressure), 6 runs (96 to 99 atoms): 6,951 to 12,329 s each on 4 vCPUs (AMD EPYC).", "r²SCAN+rVV10 relaxation in VASP, 6 runs (96 to 99 atoms): 421 to 693 s each on 16 vCPUs (AMD EPYC, Intel Xeon).", "r²SCAN response to a field in VASP, 4 runs (96 to 99 atoms): 1,819 to 2,531 s each on 16 vCPUs (AMD EPYC, Intel Xeon).", "r²SCAN+rVV10 force constants in VASP, 4 runs (96 to 99 atoms): 628 to 969 s each on 16 vCPUs (AMD EPYC, Intel Xeon).", "r²SCAN+rVV10 elastic constants in VASP, 6 runs (96 to 99 atoms): 1,113 to 3,016 s each on 16 vCPUs (AMD EPYC, Intel Xeon).", "HSE06 levels in VASP, 4 runs (96 to 99 atoms): 413 to 534 s each on 16 vCPUs (AMD EPYC).", "r²SCAN optical spectrum in VASP, 4 runs (96 to 99 atoms): 967 to 1,098 s each on 16 vCPUs (AMD EPYC)."]}